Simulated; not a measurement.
{"formula": "Mg2Sn", "space_group": "Fm-3m", "property": "point defect", "of": {"defect": "Mg vacancy"}, "method": {"name": "HSE06 supercell at one k-point, with the atoms held where r²SCAN left them after a search in PBEsol, and corrected for its size", "program": "VASP 6.6.1, with our DFT code for the band gap and the permittivities, and pydefect 0.10.1 for the correction"}, "notes": ["Charges from +2 to −2 were calculated, in a supercell of 48 atoms whose images lie 11.7 Å apart. There, at one mean-value k-point, away from Γ, VASP relaxed twelve defect structures with PBEsol, and then, with r²SCAN, the best at each charge that the defect held. A relaxation stops, often at its first step in the second functional, once it is predicted to gain under 4 meV more in the first or 8 meV in the second, and that gain is counted. One that runs out of steps may have up to 50 meV left. The size correction (after Kumagai and Oba) uses a static permittivity of 22.", "At a charge of 0 or above, the vacancy's holes can bond the anions around it in many ways. So further starting structures brought those anions together, or moved one towards the empty site. The most promising new structures, if any, were also relaxed in r²SCAN, and count where it finds them clearly lower. A still lower one isn't ruled out.", "A shallow level's depth isn't the hybrid's own, since the model takes its mass and permittivity from the study in r²SCAN.", "The values leave out spin–orbit coupling.", "The remaining notes are on the crystal's structure and ground state.", "With spin–orbit coupling a gap in r²SCAN is usually too narrow, so it needn't be nearer the real one than the gap without."], "caution": "The crystal's structure or ground state is in some doubt; see the notes after the results.", "structure": {"cell": {"a": 6.76}, "sites": [["Mg", "8c", 0.25, 0.25, 0.25], ["Sn", "4a", 0, 0, 0]], "relaxed_in": "r²SCAN", "starting_structure": "a measured one from the Crystallography Open Database"}, "values": {"host_band_gap_eV": 0.2, "stable_charges": [0, -1, -2], "transition_levels": [{"charges": "0/-1", "above_valence_band_eV": 0.01, "below_conduction_band_eV": 0.18, "kind": "shallow acceptor"}, {"charges": "-1/-2", "above_valence_band_eV": 0.06, "below_conduction_band_eV": 0.14, "kind": "shallow acceptor"}]}, "ground_state": {"method": "r²SCAN", "program": "our DFT code", "energy_above_hull_meV_per_atom": 0, "magnetic_order": "none"}, "notes_on_the_results": {"notes": ["VASP then ran HSE06 on three of the defect's structures and on the perfect cell, with the atoms held. Those are the states that were stable in r²SCAN or might become so, and the hybrid hasn't tested any other charge. The valence-band top is the perfect cell's highest level, moved by r²SCAN's step from its k-point to the true top, and the gap of 0.2 eV is HSE06's by our DFT code.", "As the Fermi level rises through the gap, the defect's charge goes from 0 to −1, then −2. (0/−1) is shallow: no deeper state of its hole was found, and a hydrogen-like model with a calculated band mass of 0.5 free-electron masses binds it by roughly 0.014 eV. (−1/−2) is shallow: no deeper state of its hole was found, and a hydrogen-like model with a calculated band mass of 0.5 free-electron masses binds it by roughly 0.056 eV. No positive state was found to be stable in the gap.", "Counting from the valence-band top, the study from r²SCAN's energies, in the same gap, has (0/−1) shallow, about 0.014 eV from the valence-band top by a hydrogen-like model; (−1/−2) shallow, about 0.056 eV from the valence-band top by a hydrogen-like model.", "At a charge of −2, its 4 nearest Sn (at first 2.93 Å away) move about 0.05 Å outwards, and its 6 nearest Mg (at first 3.38 Å away) move about 0.15 Å inwards.", "The remaining notes are on the crystal's structure and ground state.", "In r²SCAN, a gap as narrow as this crystal's is often half the real one, or less."], "on_the_method": {"known_error": "This sort of defect wasn't checked systematically, but donors' levels deeper than 0.1 eV were 0.3 eV from measured ones on average, and anion vacancies' 0.5 eV."}}, "run_times": {"this_property": ["Our DFT code, r²SCAN single point (3 atoms, 5×5×5 k-mesh): 3 s on 4 vCPUs (Intel Xeon 6975P-C).", "Our DFT code, HSE06 single point with band energies (3 atoms, 6×6×6 k-mesh, bands at 2 k-points): 15 s on 16 vCPUs (Intel Xeon).", "Our DFT code, r²SCAN single point with band energies (3 atoms, 6×6×6 k-mesh, bands at 4 k-points): 3 s on 4 vCPUs (AMD EPYC).", "Our DFT code, r²SCAN DFPT Γ-point phonons, permittivity and Born charges with their ground state (3 atoms, 6×6×6 k-mesh, 9×9×9 k-mesh for the density and further k-points of its own for the field's response): 38 s on 4 vCPUs (AMD EPYC).", "pydefect, finite-size charge corrections, 14 runs: 2 to 3 s each on 4 vCPUs (AMD EPYC), summing to 31 s.", "Its runs, timed or not, include those on the perfect crystal, and the semilocal search for the defect's structures."]}}